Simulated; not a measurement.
{"formula": "Ag7Au3Sb", "space_group": "P3m1", "property": "Mössbauer parameters", "of": {"nucleus": "121Sb"}, "method": {"name": "r²SCAN", "program": "dft", "known_error": "In our tests its isomer shifts missed 16 measured ones by 0.5 mm/s on average, and its quadrupole couplings missed 83 measured ones of various elements, three of them Sb's, by 10% in the median."}, "notes": ["The parameters are for atoms at rest. Velocities are for the γ ray of 37.13 keV. The coupling is eQVzz, for the ground level's tabulated quadrupole moment Q of −543 mb (Stone, IAEA, INDC(NDS)-0833, 2021).", "The isomer shift is against InSb, from the density at the nucleus by a straight line that is fitted to the measured shifts of 16 sites. In our tests that line put InSb itself at +0.47 mm/s, and not at zero. How well it ranks similar crystals hasn't been tested.", "Spin–orbit coupling is left out, which can move the gradients at and beside Au and Sb. In our tests it moved some heavy elements' by next to nothing, and Bi's in Bi₂Se₃ by over half."], "values": {"sites": {"Sb": {"isomer_shift_mm_per_s": -1.14, "quadrupole_coupling_mm_per_s": -2.19, "Vzz_1e21_V_per_m2": 4.99, "asymmetry": 0, "Vzz_axis": "along c"}}}, "structure": {"cell": {"a": 5.802, "c": 7.175}, "sites": [["Ag", "1a", 0, 0, 0], ["Ag", "3d", 0.5038, 0.4962, 0.007], ["Ag", "3d", 0.8323, 0.1677, 0.6661], ["Au", "3d", 0.1641, 0.8359, 0.3264], ["Sb", "1b", "1/3", "2/3", 0.6505]], "relaxed_in": "r²SCAN", "starting_structure": "a calculated one from the Alexandria database"}, "ground_state": {"method": "r²SCAN", "program": "dft", "energy_above_hull_meV_per_atom": 117, "magnetic_order": "none"}, "notes_on_the_results": {"notes": ["By Löwdin's projections, Sb's valence shell holds 1.80 s and 3.81 p electrons, of which the p orbital along the axis of Vzz holds 1.25 electrons, and the two across it 1.28 each on average. These counts move charge from anions to cations, so they compare only between sites with like neighbours, and to about 0.03 electron. In our tests an imbalance of under 0.2 electron followed the gradient poorly. In a few test crystals an s electron was worth about −19 mm/s of shift, and a p electron +1."]}, "run_times": {"this_property": ["r²SCAN single point with electric field gradients (11 atoms, 972 k-points): 36 s on 16 vCPUs (Intel Xeon).", "r²SCAN single point with electric field gradients (11 atoms, 525 k-points): 63 s on 4 vCPUs (Intel Xeon).", "r²SCAN single point (11 atoms, 525 k-points): 72 s on 4 vCPUs (Intel Xeon).", "Together these used 19 vCPU-minutes."]}}